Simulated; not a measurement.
{"formula": "ZnSnAsP", "space_group": "R3m", "property": "Pockels effect", "method": {"name": "r²SCAN perturbation theory for χ⁽²⁾, the Raman tensors, the Born charges and the vibrations at Γ, in a clamped cell at 0 K and at low optical frequency", "program": "The DFT code, with our own scripts for combining those by Veithen, Gonze and Ghosez's formula", "known_error": "The error of these figures isn't known, since our tests against measurement counted no such run."}, "notes": ["The values leave out spin–orbit coupling."], "caution": "Some of these results are doubtful; see the notes after them.", "values": {"largest_r_pm_per_V": null, "largest_n3r_pm_per_V": null, "largest_n3r_over_the_permittivity_along_the_field_pm_per_V": null}, "structure": {"cell": {"a": 4.062, "c": 20.121}, "sites": [["Zn", "3a", 0, 0, 0], ["Sn", "3a", 0, 0, 0.4767], ["As", "3a", 0, 0, 0.8699], ["P", "3a", 0, 0, 0.3538]], "relaxed_in": "r²SCAN", "starting_structure": "a calculated one from the Alexandria database"}, "ground_state": {"method": "r²SCAN", "program": "dft", "energy_above_hull_meV_per_atom": 39, "magnetic_order": "none"}, "notes_on_the_results": {"notes": ["This run failed a check, so its figures are only in these notes, as calculated, and aren't given as values. In r²SCAN the gap is only 0.24 eV, under our limit of 0.3 eV, below which a response of third order may be far off. In r²SCAN the least direct gap is only 0.24 eV, under our limit of 0.7 eV, below which a response of third order depends strongly on the gap, and may not be converged. In r²SCAN the least direct gap is only 0.24 eV, under our limit of 0.3 eV, below which the response to a field may not be converged.", "The electrons' response keeps r²SCAN's own gap, which is about 0.2 eV on its k-mesh, though a mesh can miss the band edges. The cell is clamped, as above its acoustic resonances, so the part that a piezoelectric strain adds is left out.", "r in pm/V, with its electrons' and its ions' parts in brackets, and x along a and z along c: r₂₂ = −7.02 (−9.10, +2.08), r₃₃ = +3.41 (+2.33, +1.08), r₅₁ = −2.46 (−3.57, +1.11), r₁₃ = +0.36 (−3.55, +3.90), and symmetry gives the rest.", "The largest coefficient for any polarisation of the light and direction of the field is 7.83 pm/V, for light polarised at θ = 72° from z and φ = −30° from x, and a field at θ = 85° from z and φ = 150° from x. The clamped permittivity along that field is 15.6.", "Of that coefficient, taken as positive, the electrons give +10.0 pm/V and the ions −2.22. The ions' largest parts come from the vibrations at 215 cm⁻¹ (−1.71 pm/V, with its kinetic energy 62% on As and 38% on Sn), 305 cm⁻¹ (−1.35 pm/V, with 71% on P and 29% on Zn) and 58 cm⁻¹ (+0.54 pm/V, with 48% on Zn, 21% on Sn, 19% on P and 12% on As).", "The electrons' refractive index n at low frequency is 3.607 for light polarised across c and 3.597 along it. A field E changes the refractive index n by −n³rE/2.", "The product n³r reaches 367 pm/V, for about the same light and field as r.", "The ratio of n³r to the clamped permittivity along the field reaches 23.5 pm/V, for about the same light and field as r.", "The remaining notes are on the crystal's structure and ground state.", "In r²SCAN, a gap as narrow as this crystal's is often half the real one, or less."]}, "run_times": {"this_property": ["r²SCAN DFPT Raman tensors and χ⁽²⁾ with their ground state (4 atoms, 6×6×6 k-mesh, 11×11×11 k-mesh for the density and further k-points of its own for the field's response): 4.9 min on 16 vCPUs (AMD EPYC).", "r²SCAN DFPT Γ-point phonons, permittivity and Born charges with their ground state (4 atoms, 500 k-points, 5,324-point k-mesh for the density and further k-points of its own for the field's response): 70 s on 16 vCPUs (AMD EPYC).", "Together these used 97 vCPU-minutes."]}}